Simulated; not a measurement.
{"formula": "Ni5Pd5Pt2", "space_group": "C2/m", "property": "Bader charges", "method": {"name": "r²SCAN, with Bader's analysis of the density", "program": "our DFT code", "known_error": "In our tests on over 100 crystals, our DFT code's and VASP's mean charges of an element differed by 0.01 e in the median, and by about 0.3 e at most, in perchlorates, where our DFT code's match a calculation with all the electrons."}, "notes": ["A Bader charge is not an oxidation state: in a salt it's usually smaller, and in an alloy it also counts how the atoms share the space.", "Our own script averages the atoms' charges, and gives any maximum of the density on a bond between two like atoms of a non-metal or metalloid to those atoms.", "Electrons between the atoms, as in an electride, count as an atom's unless the density has a maximum there.", "The values leave out spin–orbit coupling.", "The remaining notes are on the crystal's structure and ground state.", "r²SCAN can give a metal moments that are too large, or that the real one lacks, and can choose the wrong order."], "values": {"mean_charges_e": {"Ni": 0.35, "Pd": -0.15, "Pt": -0.49}, "mean_basin_volumes_Å3": {"Ni": 10.6, "Pd": 14.7, "Pt": 16.9}}, "structure": {"cell": {"a": 11.546, "b": 3.646, "c": 8.562, "beta": 117.02}, "sites": [["Ni", "2a", 0, 0, 0], ["Ni", "4i", 0.0776, 0, 0.7469], ["Ni", "4i", 0.1712, 0, 0.5005], ["Pd", "2d", 0, 0.5, 0.5], ["Pd", "4i", 0.2565, 0, 0.2572], ["Pd", "4i", 0.3397, 0, 0.005], ["Pt", "4i", 0.4154, 0, 0.7422]], "relaxed_in": "r²SCAN", "starting_structure": "a calculated one from the Alexandria database"}, "ground_state": {"method": "r²SCAN", "program": "our DFT code", "energy_above_hull_meV_per_atom": 43, "magnetic_order": "ferromagnetic"}, "run_times": {"this_property": ["Our DFT code, r²SCAN single point with Bader charges (12 atoms, 640 k-points, spin-polarised): 2.4 min on 16 vCPUs (AMD EPYC)."]}}